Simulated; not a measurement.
{"formula": "Rb2Co(SO4)2·6H2O", "space_group": "P2_1/c", "property": "band gap", "method": {"name": "HSE06, without phonons or spin–orbit coupling", "program": "dft", "known_error": "In our tests on 44 magnetic insulators of 3d metals, HSE06 missed the measured gap, mostly an edge of absorption, by 0.7 eV on average, and was usually too wide."}, "notes": ["Excitations within a partly filled d shell can absorb light far below this gap.", "Coordinates of k are in the reciprocal axes of the conventional cell.", "The remaining notes are on the crystal's structure and ground state.", "r²SCAN+U can choose the wrong magnetic order, or give one to a crystal that really has none."], "caution": "The crystal's structure or ground state is in some doubt; see the notes after the results.", "values": {"band_gap_eV": 5.13, "gap_type": "direct", "valence_top_at": "zone-boundary point k = (0.5, 0, 0)", "conduction_bottom_at": "zone-boundary point k = (0.5, 0, 0)", "least_direct_gap_eV": 5.13, "sizes_of_the_largest_moments_within_atomic_spheres_μB": {"Co": 2.65}}, "structure": {"cell": {"a": 6.246, "b": 12.376, "c": 9.16, "beta": 105.53}, "sites": [["Rb", "4e", 0.3434, 0.1531, 0.6322], ["Co", "2a", 0, 0, 0], ["H", "4e", 0.0175, 0.6881, 0.649], ["H", "4e", 0.078, 0.5979, 0.7738], ["H", "4e", 0.0859, 0.1256, 0.2473], ["H", "4e", 0.3169, 0.0912, 0.2194], ["H", "4e", 0.3256, 0.644, 0.5259], ["H", "4e", 0.3372, 0.5622, 0.3985], ["S", "4e", 0.2734, 0.6369, 0.0952], ["O", "4e", 0.0168, 0.1134, 0.8286], ["O", "4e", 0.0605, 0.6752, 0.121], ["O", "4e", 0.1631, 0.1123, 0.1691], ["O", "4e", 0.2306, 0.5722, 0.9549], ["O", "4e", 0.2982, 0.5681, 0.4951], ["O", "4e", 0.3935, 0.5683, 0.2247], ["O", "4e", 0.4157, 0.7312, 0.0856]], "relaxed_in": "r²SCAN+U (U = 2.3 eV on Co)", "starting_structure": "a measured one from the Crystallography Open Database"}, "ground_state": {"method": "r²SCAN+U", "program": "dft", "energy_above_hull_meV_per_atom": 0, "band_gap_eV": 4.04, "magnetic_order": "ferromagnetic", "kind_of_order_is_decided_in_this_method": false}, "notes_on_the_results": {"notes": ["Both edges belong to the minority spin.", "The conduction bands are as low at the zone-boundary point k = (0.5, 0, −0.5), to within 0.01 eV.", "The remaining notes are on the crystal's structure and ground state.", "The magnetic order is undecided, since the lowest states are too close to rank with confidence."]}, "run_times": {"this_property": ["HSE06 single point with band energies (62 atoms, 12 k-points, bands at 6 k-points, spin-polarised): 1.7 min on 32 vCPUs (AMD EPYC)."]}}